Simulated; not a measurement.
{"formula": "BiRuTe", "space_group": "P2_1/c", "property": "effective masses", "method": {"name": "r²SCAN without spin–orbit coupling or phonons, as the bare bands' conductivity masses, averaged over each edge's carriers at 300 K", "program": "The DFT code and BoltzTraP2 26.3.1", "known_error": "We have no test on the edges of a gap that may lie between d levels, whose masses depend strongly on the functional."}, "notes": ["A carrier's mass is the harmonic mean over directions.", "The distance to the next band is the least at one k-point, among the states within 0.1 eV of the edge.", "Spin–orbit coupling on its heavy atoms can change the masses markedly.", "Coordinates of k are in the reciprocal axes of the conventional cell.", "The remaining notes are on the crystal's structure and ground state.", "Without spin–orbit coupling, the gap in r²SCAN of a compound of Pb, Bi or Po can be far wider than the real one, as it is in PbTe and Bi₂Te₃."], "caution": "Some of these results are doubtful; see the notes after them.", "structure": {"cell": {"a": 6.806, "b": 6.679, "c": 6.845, "beta": 114.38}, "sites": [["Bi", "4e", 0.1407, 0.143, 0.3797], ["Ru", "4e", 0.286, 0.5067, 0.2963], ["Te", "4e", 0.349, 0.6363, 0.6758]], "relaxed_in": "r²SCAN", "starting_structure": "a calculated one, made by putting other elements into a structure from the Materials Project or the Crystallography Open Database and relaxing it with the learned potential PET-OMat"}, "values": {"electron_mass_mₑ": 0.5, "electron_masses_by_direction_mₑ": {"along b": 0.33, "at 4° from [10−1]": 0.43, "at 3° from [101]": 1.6}, "electron_density_of_states_mass_mₑ": 1.9, "effective_density_of_conduction_states_at_300_K_per_cm3": 6.6e+19, "conduction_bottom_at": "near k = (0.39, 0.46, −0.56)", "distance_to_the_next_conduction_band_eV": 0.0, "hole_mass_mₑ": 0.56, "hole_masses_by_direction_mₑ": {"at 7° from the normal to the ab plane": 0.38, "along b": 0.54, "at 7° from a": 1.1}, "hole_density_of_states_mass_mₑ": 0.86, "effective_density_of_valence_states_at_300_K_per_cm3": 2e+19, "valence_top_at": "near k = (0.56, 0, −0.22)", "distance_to_the_next_valence_band_eV": 0.18}, "ground_state": {"method": "r²SCAN", "program": "dft", "energy_above_hull_meV_per_atom": 0, "magnetic_order": "none"}, "notes_on_the_results": {"notes": ["The gap of these bands, 0.44 eV, is well under HSE06's with spin–orbit coupling, 0.76, but HSE06 can overstate the gaps of such compounds, so either may be the nearer."]}, "run_times": {"this_property": ["r²SCAN single point with band energies, 6 runs (12 atoms, 96 k-points): from 14 s (bands at 60 k-points) to 25 s (bands at 320 k-points) on 16 vCPUs (AMD EPYC), summing to 2.2 min.", "r²SCAN single point with band energies (12 atoms, 96 k-points, bands at 2 k-points): 17 s on 4 vCPUs (AMD EPYC).", "BoltzTraP2, band interpolation and Boltzmann transport (12 atoms, 8 bands, 782 irreducible k-points): 36 s on 4 vCPUs (Intel Xeon).", "Together these used 38 vCPU-minutes."]}}